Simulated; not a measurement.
{"formula": "Sr2LaIrO6", "space_group": "R-3", "property": "Mössbauer parameters", "of": {"nucleus": "193Ir"}, "method": {"name": "r²SCAN", "program": "dft", "known_error": "These runs use the DFT code's usual PAW data, as the ground state did."}, "notes": ["The hyperfine field rests on the calculated magnetic order, leaves out its orbital and dipolar parts, which can be as large, and isn't given as a value. It has hardly been tested at this nucleus, and may be several times off.", "Spin–orbit coupling is left out, which can move the gradients at and beside Ir. In our tests it moved some heavy elements' by next to nothing, and Bi's in Bi₂Se₃ by over half.", "The gradients are those of the magnetic state, whose order, uneven filling of the orbitals or slight distortion can give a site a gradient or an asymmetry that the structure's symmetry forbids.", "The gradient at Ir depends on how its open d shell is filled, which spin–orbit coupling, left out here, can change. In our tests on four salts of Fe with nearly degenerate d orbitals, the splittings were mostly 1.6 to 3 times too large.", "The remaining notes are on the crystal's structure and ground state.", "Without a U, r²SCAN can turn an insulating oxide or halide with moments into a metal.", "The magnetic orders were compared without spin–orbit coupling, which is strong on Ir, and can change which is lowest.", "r²SCAN can give a metal moments that are too large, or that the real one lacks, and can choose the wrong order."], "caution": "The crystal's structure or ground state is in some doubt; see the notes after the results.", "structure": {"cell": {"a": 6.058, "c": 13.977}, "sites": [["Sr", "6c", 0, 0, 0.2637], ["La", "3a", 0, 0, 0], ["Ir", "3b", 0, 0, 0.5], ["O", "18f", 0.0402, 0.4351, 0.2467]], "relaxed_in": "r²SCAN", "starting_structure": "a calculated one, made by putting other elements into a structure from the Materials Project or the Crystallography Open Database and relaxing it with the learned potential PET-OMat"}, "values": {"sites": {"Ir": {"isomer_shift_mm_per_s": -0.02, "quadrupole_splitting_mm_per_s": -4.33, "Vzz_1e21_V_per_m2": -28.1, "asymmetry": 0, "Vzz_axis": "along c", "contact_hyperfine_field_T": null}}}, "ground_state": {"method": "r²SCAN", "program": "dft", "energy_above_hull_meV_per_atom": 40, "magnetic_order": "ferromagnetic"}, "notes_on_the_results": {"notes": ["The parameters are for atoms at rest. Velocities are for the γ ray of 73 keV. The splitting has the sign of eQVzz, for the ground level's tabulated quadrupole moment Q of +751 mb (Stone, IAEA, INDC(NDS)-0833, 2021).", "At Ir the calculation gives a contact hyperfine field of −62.9 T, counted as positive along the crystal's net spin moment.", "By Löwdin's projections in the DFT code, Ir's d orbitals hold 6.72 electrons, and dxy + dx²−y² − (dxz + dyz)/2 − dz² is −0.37, with z along the axis of Vzz. These counts move charge from anions to cations, so they compare only between sites with like neighbours, and to about 0.03 electron. A positive imbalance makes Vzz more positive, but uneven p orbitals, which aren't counted, often outweigh it.", "The isomer shift is against Ir metal, from the density at the nucleus by a straight line that is fitted to the measured shifts of 7 sites. So few sites make the known error itself unsure, and five of them are complex ions, which we calculated in salts of our own choice.", "The remaining notes are on the crystal's structure and ground state.", "Another structure of this formula, one built by analogy with a form of Sr₂CeIrO₆, in space group P2_1/c, lies 6 meV per atom below the crystal.", "The Ir ions lie on a symmetry axis and, by a rough count from the net moment, may have their d level partly filled. Uniform strains that split it led to no clearly lower state, but no run started from a Jahn–Teller distortion that alternates from ion to ion. So r²SCAN could have missed a gap that needs such a distortion, or an order of the orbitals or charges.", "By the formula's charges, its Ir has four 5d electrons, and in an octahedron spin–orbit coupling usually leaves such an ion with no moment (J = 0). So the real crystal may well have no moments on Ir, and no order of them. In our tests K₂OsBr₆ and Ba₂YIrO₆ kept their moments even with the coupling, though both are really non-magnetic (Warzanowski et al., doi:10.1103/PhysRevB.108.125120, 2023; and Hammerath et al., arXiv:1707.06027, 2017)."]}, "run_times": {"this_property": ["r²SCAN single point with electric field gradients (10 atoms, 14×14×14 k-mesh, spin-polarised): 1.9 min on 16 vCPUs (Intel Xeon).", "r²SCAN single point with electric field gradients on a coarser k-mesh as a check (10 atoms, 11×11×11 k-mesh, spin-polarised): 89 s on 16 vCPUs (Intel Xeon).", "r²SCAN single point (10 atoms, 768 k-points, spin-polarised): 29 s on 16 vCPUs (AMD EPYC).", "Together these used 63 vCPU-minutes."]}}